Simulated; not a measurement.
{"step": "CHC(CF3)O* → CC(CF3)O* + H*", "face": "Ir(100)", "about": "Part of a network of reactions for the thermal atomic layer deposition of Ir on itself. The slab was cut from the crystal at rev-vdW-DF2's lattice (a = 3.859 Å), and is 7.7 Å thick, with its lowest 60% of atoms held. In rev-vdW-DF2 its surface energy is 22% above that of the lowest face that was tried, (111). In rev-vdW-DF2's tests of this slab with Cl, CO and an adatom, a finer k-mesh than the energies' moved an energy of adsorption by up to 0.009 eV (0.5%), a wider cell (where the site was the same) by 0.02 eV (0.9%), and more held layers by 0.06 eV (3.3%), where the percentages are of those energies' mean size. This face is as it was cut. A real clean Ir(100) takes on a denser, nearly hexagonal top layer, which many adsorbates undo, and which wasn't calculated.", "method": "Plane-wave PAW DFT in our DFT code. rev-vdW-DF2 made the structures and vibrations, from starts that learned potentials proposed, and r²SCAN+rVV10, optB88-vdW and RPBE are single points on those structures. optB88-vdW is close kin to rev-vdW-DF2, so their agreement shows little, and RPBE has no dispersion, so it binds large fragments too weakly. A star marks what is adsorbed. Each fragment is alone in its cell on a clean face, where a film that grows is crowded and rough. Energies are electronic, with no zero-point energy unless they say so. The slab is Ir80, with its lowest 48 atoms held, in a cell of 1.19 nm² by 25 Å, with a dipole correction. Its k-mesh is 2×2 shifted for structures and 3×3 shifted for energies, which are extrapolated from a Gaussian smearing of 0.2 eV. Each energy had a search for lower electronic states. rev-vdW-DF2's also tested for a magnet, and the other methods have spin only where it found one. Wavenumbers are with the slab held still, so by the reduced mass the stretch of a bond to one of its atoms is too low, by up to about half where that atom is much the lighter. Reactants and products are each at their lowest found, and apart, from runs that aren't among those timed here. Atoms count as bonded within 1.22 times the sum of their covalent radii plus 0.1 Å, and hollows of different stacking aren't told apart.", "search": "The learned potential PET-MAD began 18 scans and 40 guesses with the bonds half made, and refined the lowest, which it also tried at 24 other places. Another learned potential climbed from 32 copies of the lowest tops. DFT tried 2 of the lowest paths, and a lower one may exist. Moves between sites and conformers are taken to be faster than the step. One calculator jumped between all these structures, which is the likely cause of any warning on its trajectory's energy.", "known_errors": ["Against 15 barriers of small molecules on Ru, Rh, Ir and NiAl, derived from measurements (three are those of functionals that match molecular beams, one of them RPBE), the mean absolute error was 0.41 eV (46% of the mean size) in rev-vdW-DF2, 0.50 (55%) in r²SCAN+rVV10, 0.35 (39%) in optB88-vdW and 0.16 (18%) in RPBE. On average rev-vdW-DF2 put the 7 from the gas 0.56 eV (77%) too low, the 5 splittings on the surface 0.29 eV (31%) too low and the 3 recombinations 0.28 eV (22%) too high. In rev-vdW-DF2, 29 differences between them of over 0.2 eV (0.87 on average) were 58% off, and 86% had the right sign. So rev-vdW-DF2 missed our pass mark (0.2 eV and 25%, with differences under 50% off and 85% right in sign). RPBE met it. Trends between faces are barely tested. No measured case had a halogen, a precursor or a large ligand, or was on Mo or a silicide.", "A random 162 steps were searched again on PET-MAD alone, about three times as hard and from another seed. In rev-vdW-DF2 its top was over 0.1 eV lower (about 14% of a typical barrier) in 24, and that much higher in 11. Only 10 of the lower ones were converged saddles that lead to the products, and those were at most 0.5 eV lower.", "As a test of the program alone, VASP made r²SCAN+rVV10 single points on the same structures for 1099 steps of smaller fragments without spin. Its barriers differed from our DFT code's by a mean 0.004 eV (0.6% of their mean size), and by at most 0.03."], "outcome": "The top is a saddle that was converged on DFT's forces, with a negative curvature along its mode. DFT relaxations from its two sides gave the structures before and after it. Those could stop at 0.05 eV/Å, so either may be a shelf and no true minimum.", "top_above_the_reactants_eV": {"rev-vdW-DF2": 0.95, "r²SCAN+rVV10": 1.03, "optB88-vdW": 1.02, "RPBE": 0.88, "range": "0.15 eV, 15% of their mean size (0.08 eV without RPBE)"}, "reaction_energy_eV": {"rev-vdW-DF2": 0.24, "r²SCAN+rVV10": 0.26, "optB88-vdW": 0.31, "RPBE": 0.17, "range": "0.14 eV, 57% of their mean size (0.07 eV without RPBE)", "signs": "agree"}, "rates": {"about": "By transition-state theory, at kT/h over the highest in free energy of the top and the two sides, with no tunnelling, diffusion or count of equivalent paths. Where two fragments meet, a constant is per site, and is to be multiplied by both coverages. The adsorbate's atoms vibrate harmonically on a rigid slab, with imaginary modes and those under 50 cm⁻¹ raised to that, which understates the entropy of what is loosely bound.", "°C": [200, 300, 400], "forward": {"rev-vdW-DF2_zero_point_change_to_the_top_eV": -0.16, "rev-vdW-DF2_prefactor_over_the_top_at_300_°C_per_s": "1.3e+13", "log10_rate_constant_per_s": {"rev-vdW-DF2": [4.6, 6.1, 7.2], "r²SCAN+rVV10": [3.7, 5.4, 6.6], "optB88-vdW": [3.9, 5.5, 6.7], "RPBE": [5.3, 6.7, 7.7], "range": [1.6, 1.3, 1.1], "range_without_RPBE": [0.9, 0.7, 0.6]}}, "backward": {"rev-vdW-DF2_zero_point_change_to_the_top_eV": -0.01, "rev-vdW-DF2_prefactor_over_the_top_at_300_°C_per_s": "6.7e+12", "log10_rate_constant_per_s": {"rev-vdW-DF2": [5.3, 6.6, 7.6], "r²SCAN+rVV10": [4.6, 6.1, 7.1], "optB88-vdW": [5.3, 6.7, 7.6], "RPBE": [5.2, 6.6, 7.5], "range": [0.7, 0.6, 0.5], "range_without_RPBE": [0.7, 0.6, 0.5]}}}, "in_rev-vdW-DF2": {"apart": {"CHC(CF3)O*": "C to 2 Ir; C to 1 Ir; O to 2 Ir", "CC(CF3)O*": "C to 3 Ir; C to 1 Ir; O to 1 Ir", "H*": "H to 2 Ir"}, "along_the_path": {"before": {"eV_against_the_top_on_the_structures_mesh": -0.62, "parting_C1–H2_Å": 1.1, "bonded": "C to 2 Ir; C to 1 Ir; O to 1 Ir"}, "top": {"eV_against_the_top_on_the_structures_mesh": 0.0, "parting_C1–H2_Å": 1.46, "bonded": "C to 3 Ir; H to 1 Ir; C to 1 Ir; O to 1 Ir"}, "after": {"eV_against_the_top_on_the_structures_mesh": -0.67, "parting_C1–H2_Å": 2.85, "bonded": "C to 3 Ir; H to 2 Ir; C to 1 Ir; O to 1 Ir"}}, "at_the_top": {"bonds_to_the_slab_Å": {"C1–Ir(s)": [2.0, 2.04, 2.41], "H2–Ir(s)": [1.69], "C3–Ir(s)": [2.24], "O4–Ir(s)": [2.03]}, "own_bonds_Å": {"C1–C3": 1.46, "C3–O4": 1.34, "C3–C5": 1.53, "C5–F6": 1.34, "C5–F7": 1.35, "C5–F8": 1.35}, "bader_charge_e": -0.73, "bader_charges_e": {"C1": -0.33, "H2": 0.05, "C3": 0.58, "O4": -0.94, "C5": 1.78, "F6": -0.62, "F7": -0.61, "F8": -0.64}, "work_function_eV": {"clean": 5.81, "with_it": 6.01}, "d_band_centre_of_the_bonded_atoms_when_clean_eV": -2.02, "largest_move_of_a_slab_atom_Å": 0.26, "wavenumbers_cm-1": "744i 41 57 72 140 179 197 274 331 404 473 501 506 561 626 645 691 812 1072 1097 1114 1177 1243 1887", "structure_Å": "C1 0.00 0.00 1.23; H2 1.00 -0.88 1.81; C3 0.06 1.26 1.98; O4 -1.09 1.95 2.03; C5 0.90 1.43 3.25; F6 1.14 2.73 3.50; F7 0.23 0.92 4.31; F8 2.09 0.78 3.17; Ir(s) -1.49 -0.85 0.11; Ir(s) 1.14 1.79 0.08; Ir(s) 1.31 -1.06 0.16; Ir(s) -1.68 1.91 0.08"}}, "run_times": ["a search for a fragment's poses with the learned potential PET-MAD (88 atoms): 711 s on 16 vCPUs (AMD EPYC).", "a search for a step's saddles with the learned potential PET-MAD (88 atoms): 980 s on 16 vCPUs (AMD EPYC).", "rev-vdW-DF2 search for a saddle and its ends in our DFT code, with the learned potential PET-MAD choosing the steps (88 atoms): 717 s on 16 vCPUs (AMD EPYC).", "rev-vdW-DF2 relaxation of a slab in our DFT code (80 atoms): 58 s on 16 vCPUs (Intel Xeon).", "rev-vdW-DF2 single point on a slab in our DFT code, with a search for lower electronic states, 3 runs (80 to 88 atoms): 29 to 649 s each on 16 vCPUs (AMD EPYC, Intel Xeon).", "r²SCAN+rVV10 single point on a slab in our DFT code, with a search for lower electronic states, 2 runs (80 to 88 atoms): 193 to 230 s each on 16 vCPUs (AMD EPYC).", "optB88-vdW single point on a slab in our DFT code, with a search for lower electronic states, 2 runs (80 to 88 atoms): 49 to 115 s each on 16 vCPUs (AMD EPYC, Intel Xeon).", "RPBE single point on a slab in our DFT code, with a search for lower electronic states, 2 runs (80 to 88 atoms): 56 to 83 s each on 16 vCPUs (AMD EPYC).", "searches for saddles and their ends with a learned potential, and not DFT (88 atoms): 28 s on one shared H100.", "rev-vdW-DF2 force constants of an adsorbate by finite differences in our DFT code, 2 runs (88 atoms): 500 to 667 s each on 16 vCPUs (AMD EPYC, Intel Xeon)."]}